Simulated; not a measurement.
{"formula": "C4H18B2P2", "space_group": "P2_1/c", "property": "band gap", "method": {"name": "HSE06, without phonons or spin–orbit coupling, but for the values that name the coupling", "program": "dft", "known_error": "In our tests on crystals of molecules or rare-gas atoms, HSE06's gap was 2 to 4.6 eV narrower than our G₀W₀'s and 3.8 narrower than one measured band gap, though 0.3 above one edge of absorption."}, "notes": ["HSE06's band edges were sought on its k-mesh, at points where the ground state's bands lie at or near their edges, and where its own levels pointed to a narrower gap. So a place that symmetry doesn't fix is usually taken from those bands, and is only rough.", "Coordinates of k are in the reciprocal axes of the conventional cell."], "structure": {"cell": {"a": 6.254, "b": 7.477, "c": 11.593, "beta": 118.87}, "sites": [["C", "4e", 0.1522, 0.0219, 0.2954], ["C", "4e", 0.2802, 0.2276, 0.5317], ["H", "4e", 0.039, 0.5595, 0.8228], ["H", "4e", 0.0416, 0.1309, 0.232], ["H", "4e", 0.1627, 0.137, 0.5494], ["H", "4e", 0.22, 0.5583, 0.7412], ["H", "4e", 0.1737, 0.1577, 0.9748], ["H", "4e", 0.2308, 0.6756, 0.491], ["H", "4e", 0.3031, 0.677, 0.1525], ["H", "4e", 0.427, 0.2239, 0.1252], ["H", "4e", 0.5221, 0.6156, 0.6657], ["B", "4e", 0.3856, 0.7326, 0.5963], ["P", "4e", 0.407, 0.1177, 0.4398]], "relaxed_in": "r²SCAN+rVV10", "starting_structure": "a measured one from the Crystallography Open Database"}, "values": {"band_gap_eV": 6.82, "gap_type": "indirect", "valence_top_at": "near k = (0.47, 0.42, −0.02)", "conduction_bottom_at": "near k = (0.43, 0, −0.43)", "least_direct_gap_eV": 6.93, "least_direct_gap_at": "near k = (0.43, 0, −0.43)", "band_gap_with_spin_orbit_eV": 6.82}, "ground_state": {"method": "r²SCAN+rVV10", "program": "dft", "energy_above_hull_meV_per_atom": 86, "band_gap_eV": 5.96, "magnetic_order": "none"}, "notes_on_the_results": {"notes": ["Spin–orbit coupling doesn't change the gap in r²SCAN on this structure, and so is taken not to change HSE06's.", "The remaining notes are on the crystal's structure and ground state.", "Its volume ends 6% smaller than in the measured structure from which it began. The calculation leaves out thermal and zero-point expansion."]}, "run_times": {"this_property": ["HSE06 single point with band energies (52 atoms, 12 k-points, bands at 9 k-points): 39 s on 16 vCPUs (Intel Xeon).", "r²SCAN single point, 2 runs (52 atoms): 10 s (24 k-points) and 15 s (80 k-points) on 16 vCPUs (Intel Xeon).", "r²SCAN single point with band energies, 3 runs (52 atoms, 24 k-points): from 10 s (bands at 40 k-points) to 17 s (bands at 74 k-points) on 16 vCPUs (Intel Xeon), summing to 38 s.", "r²SCAN+SOC single point with band energies (52 atoms, 24 k-points, with a search for the band edges over many further k-points): 18 s on 16 vCPUs (AMD EPYC).", "Together these used 32 vCPU-minutes.", "Of these, the runs added for a study of the band edges with spin–orbit coupling (methods run: r²SCAN, r²SCAN+SOC) used 22 vCPU-minutes.", "A calculation may also rest on runs that weren't added for it."]}}